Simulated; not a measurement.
{"formula": "Ba6PdAg5", "space_group": "Cmmm", "property": "optical response and colour of a metal", "method": {"name": "r²SCAN", "program": "dft", "known_error": "In our tests on 21 metals, its reflectance near 633 nm missed the measured one by 4 percentage points in the median, but by 19 to 28 in copper, TiN and AuAl₂, and in an earlier test by 38 in VN."}, "notes": ["The spectrum is that of independent particles, without local fields or spin–orbit coupling. The free electrons' damping isn't calculated, but taken as 0.1 eV. The transitions between bands are smeared by 0.1 eV, and their lifetimes, which would smooth peaks and dips, are left out.", "A reflectance is a flat surface's at normal incidence, and the colour is that of its mirror reflection in daylight. They and ε are means over polarisations. The film is free-standing and has that mean ε, and the sunlight is AM1.5G. The sphere is far smaller than the wavelength, and a value for a range is a mean over photon energy.", "r²SCAN puts the filled d bands of Ag too high, so any transitions from them begin too low, in a true metal by some tenths of an eV.", "The lowest plasmon is taken as the first energy at which ε₁ rises through zero with an ε₂ under 2, or under 5 if that zero is sharp. The strongest peak of energy loss can lie far higher."], "values": {"unscreened_plasma_energy_of_free_electrons_eV": 4.18, "least_unscreened_plasma_energy_over_polarisations_eV": 3.95, "polarisation_of_plasmon_and_onset": "along c", "lowest_plasmon_eV": 1.36, "interband_onset_eV": null, "width_of_clear_window_above_plasmon_eV": 0.0, "reflectance_percent": {"450 nm": 48, "550 nm": 43, "633 nm": 36, "650 nm": 34}, "permittivity_at_633_nm": {"ε1": 7.3, "ε2": 9.7}, "interband_ε2": {"0.5 eV": 6.8, "0.75 eV": 2.1, "1 eV": 1.4, "1.25 eV": 1.8, "1.5 eV": 3.8, "2 eV": 10, "3 eV": 10, "5 eV": 4.5}, "colour_CIELAB": {"L*": 71, "a*": -4, "b*": -7, "C*": 8}, "sunlight_absorbed_by_an_opaque_piece_percent": 50, "daylight_through_a_10_nm_film_percent": 33, "width_of_hyperbolic_range_eV": 0.0, "absorption_of_a_small_sphere_in_water_um2_per_um3": {"400 to 700 nm": 18, "700 to 1350 nm": 16}, "mean_interband_ε2_from_800_to_2500_nm": 2.5}, "structure": {"cell": {"a": 5.711, "b": 17.086, "c": 8.098}, "sites": [["Ba", "4k", 0, 0, 0.2399], ["Ba", "8n", 0, 0.3381, 0.2465], ["Pd", "2b", 0.5, 0, 0], ["Ag", "2c", 0.5, 0, 0.5], ["Ag", "4i", 0, 0.1722, 0], ["Ag", "4j", 0, 0.1668, 0.5]], "relaxed_in": "r²SCAN", "starting_structure": "a calculated one from the Alexandria database"}, "ground_state": {"method": "r²SCAN", "program": "dft", "energy_above_hull_meV_per_atom": 42, "magnetic_order": "none"}, "notes_on_the_results": {"notes": ["The free electrons' plasma energy is 4.18 eV (4.2 along a, 3.9 along b and 4.4 along c). The plasmon is given for light polarised along c, where the crystal conducts best. With the transitions between bands, the lowest plasmon lies at 1.36 eV, where that polarisation's ε₁ rises through zero and ε₂, with the free electrons' part, is 3.1. With such a loss a zero counts only if its width is under a fifth of its energy, and this one's width is 0.24 eV, which depends on the assumed damping. By axis, the lowest plasmons are: 1.36 eV along a, 6.87 eV (a zero at 1.36 eV is too damped) along b and 1.36 eV along c.", "Up to 8 eV, the mean ε₂ of the transitions between bands has local peaks of 14 at 2.4 eV, 5.1 at 5.2 eV and 2.0 at 7.2 eV. For light polarised along c, the ε₂ of the transitions between bands is already over 1 at 0.3 eV, the lowest energy that is looked at, so no onset is given. It is over 1 at the plasmon, so no clear window, in which it would stay under 1, opens there.", "Between 0.5 and 5 eV, a small sphere of it in water absorbs with its most prominent peak at 1.24 eV, where its cross-section for each volume is 50 μm² per μm³ and ε is −3.5 + 2.6i. By 5 eV that cross-section has risen further, to 61. The sphere's plasmon needs ε₁ near −3.5 and a small ε₂.", "From 7.05 eV to 7.16 eV, ε₁ is negative for one polarisation and positive for another. But to count as hyperbolic it has to be larger in size than ε₂ in both, and no such range is 0.05 eV wide. Within that stretch it comes nearest at 7.12 eV, where ε is −0.04 + 1.9i along a, −0.08 + 2.0i along b and 0.09 + 2.0i along c."]}, "run_times": {"this_property": ["r²SCAN single point with independent-particle optics (12 atoms, 160 k-points, 80-point k-mesh for the optics, 230 bands, k·p interpolation between the k-points): 3.8 min on 4 vCPUs (Intel Xeon)."]}}